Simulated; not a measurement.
{"formula": "LaPtSn", "space_group": "P-62m", "property": "surface energy and work function", "of": {"face": "(1 1 -2 1)", "terminations": ["PtSn, with La at 0.49 Å beneath it as cut", "2 Pt, with 2 La at 0.24 Å beneath it as cut"]}, "method": {"name": "r²SCAN on a slab", "program": "dft", "known_error": "In our r²SCAN tests, work functions were 0.2 eV too low on average and up to 0.7 (37 faces of 16 crystals), and five elements' mean surface energies within 21% of measurement; compounds' are untested."}, "notes": ["The surface stress is rough: in our test on one face of a metal, it went from 0.8 to 1.9 N/m with the mesh and the thickness.", "The cut breaks 11.9 La–Sn (3.34 to 3.48 Å), 9.2 La–Pt (3.13 to 3.19 Å), 6.6 Pt–Sn (2.84 to 2.95 Å), 5.3 La–La (4.01 Å) and 2.6 Sn–Sn (3.30 Å) bonds per nm², for the two new faces together.", "The slab's two sides differ, so its energy and stress are their means, and any pair of numbers is in the order of the terminations.", "The slab is bare and stoichiometric. A learned potential (PET-OMat) chose its cut and starting positions, from which r²SCAN relaxed it, with its middle held. A reconstruction may have been missed, and no other thickness was tried.", "The values leave out spin–orbit coupling."], "structure": {"cell": {"a": 7.691, "c": 4.203}, "sites": [["La", "3f", 0.4144, 0, 0], ["Pt", "1a", 0, 0, 0], ["Pt", "2d", "1/3", "2/3", 0.5], ["Sn", "3g", 0.7522, 0, 0.5]], "relaxed_in": "r²SCAN", "starting_structure": "a calculated one from the Materials Project", "slab": {"atoms": 36, "thickness_A": 11.3, "surface_cell": {"a": 8.76, "b": 8.76, "gamma": 98.9}}}, "values": {"mean_surface_energy_J_per_m2": 0.95, "work_function_eV": [3.89, 3.17], "mean_tensile_surface_stress_averaged_over_directions_N_per_m": 1.6, "outer_atoms_move_out_from_slab_middle_A": [{"Sn": 0.05, "Pt": -0.29}, {"Pt": -0.34}]}, "ground_state": {"method": "r²SCAN", "program": "dft", "energy_above_hull_meV_per_atom": 0, "magnetic_order": "none"}, "run_times": {"this_property": ["The learned potential PET-OMat, first guess at the structure, which DFT may not use (9 atoms): 10 s on 4 vCPUs (Intel Xeon).", "The learned potential PET-OMat, screening and relaxations of candidate slabs, 3 runs (at most 112 atoms): from 32 s (1 face) to 3.4 min (10 faces) on 16 vCPUs (AMD EPYC), summing to 4.6 min.", "r²SCAN relaxation in a fixed cell, 3 runs (cell with vacuum): from 41 s (27 atoms, 25 k-points, 5 steps) to 1.9 min (36 atoms, 25 k-points, 6 steps) on 16 vCPUs (AMD EPYC), summing to 3.5 min.", "r²SCAN single point, 3 runs (cell with vacuum): from 37 s (27 atoms, 64 k-points) to 82 s (36 atoms, 49 k-points) on 16 vCPUs (AMD EPYC), summing to 2.9 min.", "r²SCAN single point, 3 runs (9 atoms): from 58 s (1,024 k-points) to 3.0 min (1,040 k-points) on 4 vCPUs (AMD EPYC), summing to 6.7 min.", "Together these used 3.4 vCPU-hours.", "These runs were for 3 cuts of its faces together."]}}